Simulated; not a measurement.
{"formula": "Cr9Ru4", "space_group": "R-3m", "property": "a calculation that gave no result", "of": {"calculation": "magnetocrystalline anisotropy", "settings": {"functional": "r2SCAN", "self-consistent": false}}, "method": {"name": "magnetocrystalline anisotropy, for the crystal as relaxed in r²SCAN", "program": "dft"}, "notes": ["The remaining notes are on the crystal's structure and ground state.", "r²SCAN puts the magnetic metals Cr, Fe and Co too low in energy beside many of their compounds, so one that has been made can seem unstable, most of all where that element is among its competing phases.", "r²SCAN can give a metal moments that are too large, or that the real one lacks, and can choose the wrong order."], "caution": "The crystal's structure or ground state is in some doubt; see the notes after the results.", "structure": {"cell": {"a": 4.662, "c": 25.582}, "sites": [["Cr", "3a", 0, 0, 0], ["Cr", "6c", 0, 0, 0.4572], ["Cr", "18h", 0.1656, 0.8344, 0.7425], ["Ru", "6c", 0, 0, 0.1676], ["Ru", "6c", 0, 0, 0.3518]], "relaxed_in": "r²SCAN", "starting_structure": "a calculated one from the Open Quantum Materials Database"}, "ground_state": {"method": "r²SCAN", "program": "dft", "energy_above_hull_meV_per_atom": 278, "magnetic_order": "antiferromagnetic"}, "notes_on_the_results": {"notes": ["The anisotropy is not settled, since the spins' response to spin–orbit coupling comes out unstable. An unstable response may be the method's fault, or the calculated collinear order may be no minimum.", "The remaining notes are on the crystal's structure and ground state.", "In its magnetic order, a distortion shifts atoms by up to 0.02 Å, which is averaged out in the structure that is given."]}, "run_times": {"this_calculation": ["r²SCAN single point with force-theorem magnetic anisotropy, stopped by an error, 3 runs (13 atoms, 256 k-points, spin-polarised): 2.5 to 4.9 min each on 16 vCPUs, summing to 11 min."]}}